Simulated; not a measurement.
{"formula": "Sr3Ca3Ru4O14", "space_group": "P1", "property": "relaxed structure and formation energy", "method": {"name": "r²SCAN", "program": "dft", "known_error": "On oxides and halides in our tests, it missed measured formation enthalpies by 0.07 eV per atom and volumes by 1% on average. Its competing phases and elements may have used any of our builds. Put on one zero, their energies agreed within 0.13 meV per atom in nine of ten, but about one magnetic run in fifty ended in another state."}, "notes": ["The hull is built from a list of measured and predicted phases of these elements, in the same method. Most of those were relaxed by a learned potential and then loosely by DFT, which in a few left the potential's cell as it was.", "In our tests the cohesive energies of 22 transition metals missed by 0.4 eV per atom on average, and a compound carries its elements' errors in proportion.", "The states at the Fermi level are averaged over about 0.1 eV.", "A label such as Sr1 counts that element's sites, in the structure's order.", "The formation energy is relative to fcc Sr (ferromagnetic in r²SCAN, unlike the real metal; the moments lower that metal by about 8 meV per Sr atom), fcc Ca, hcp Ru and O₂ molecules.", "Our list of phases has no other structure of this formula, so none was compared.", "Without a U, r²SCAN can turn an insulating oxide or halide with moments into a metal.", "The calculation leaves out spin–orbit coupling, which is strong on Ru, and can change or remove the moments, and with them the order and any gap.", "r²SCAN can give a metal moments that are too large, or that the real one lacks, and can choose the wrong order."], "caution": "Some of these results are doubtful; see the notes after them.", "structure": {"cell": {"a": 5.521, "b": 5.526, "c": 10.305, "alpha": 105.54, "beta": 90.38, "gamma": 90.04}, "sites": [["Sr", "1a", 0, 0, 0], ["Sr", "1a", 0.0518, 0.1887, 0.3772], ["Sr", "1a", 0.5481, 0.6759, 0.3743], ["Ca", "1a", 0.4828, 0.4785, 1.0012], ["Ca", "1a", 0.4829, 0.8518, 0.7499], ["Ca", "1a", 0.9825, 0.382, 0.7504], ["Ru", "1a", 0.0195, 0.5829, 0.1765], ["Ru", "1a", 0.0218, 0.7813, 0.5756], ["Ru", "1a", 0.5213, 0.0802, 0.1771], ["Ru", "1a", 0.5229, 0.2814, 0.578], ["O", "1a", 0.0119, 0.7358, 0.3776], ["O", "1a", 0.0395, 0.4454, 0.9762], ["O", "1a", 0.0439, 0.8135, 0.7671], ["O", "1a", 0.2329, 0.0899, 0.6058], ["O", "1a", 0.2433, 0.8497, 0.1605], ["O", "1a", 0.3019, 0.3734, 0.1991], ["O", "1a", 0.3147, 0.5578, 0.5507], ["O", "1a", 0.5166, 0.0371, 0.9777], ["O", "1a", 0.5226, 0.129, 0.3784], ["O", "1a", 0.5401, 0.4414, 0.7757], ["O", "1a", 0.7311, 0.0081, 0.6089], ["O", "1a", 0.7326, 0.7796, 0.1485], ["O", "1a", 0.8017, 0.3119, 0.1995], ["O", "1a", 0.8116, 0.4777, 0.5534]], "relaxed_in": "r²SCAN", "before_relaxation": {"source": "a calculated one from the Materials Project", "space_group": "P1", "cell": {"a": 5.575, "b": 5.593, "c": 10.453, "alpha": 105.47, "beta": 90.28, "gamma": 90.04}, "sites": [["Sr", "1a", 0, 0, 0], ["Sr", "1a", 0.0511, 0.1855, 0.3785], ["Sr", "1a", 0.5468, 0.675, 0.3743], ["Ca", "1a", 0.4823, 0.4709, 0.9999], ["Ca", "1a", 0.4827, 0.8449, 0.7516], ["Ca", "1a", 0.9823, 0.3852, 0.7526], ["Ru", "1a", 0.0176, 0.5812, 0.1769], ["Ru", "1a", 0.0188, 0.7797, 0.5763], ["Ru", "1a", 0.5199, 0.0778, 0.1773], ["Ru", "1a", 0.5207, 0.2781, 0.5787], ["O", "1a", 0.007, 0.7336, 0.3773], ["O", "1a", 0.0414, 0.4437, 0.9768], ["O", "1a", 0.0431, 0.8123, 0.7688], ["O", "1a", 0.2233, 0.0926, 0.6062], ["O", "1a", 0.235, 0.8559, 0.1628], ["O", "1a", 0.3073, 0.3781, 0.1995], ["O", "1a", 0.3182, 0.5643, 0.5517], ["O", "1a", 0.5162, 0.0352, 0.9777], ["O", "1a", 0.5203, 0.1259, 0.3789], ["O", "1a", 0.5395, 0.4379, 0.7767], ["O", "1a", 0.725, 0.0001, 0.6098], ["O", "1a", 0.726, 0.7707, 0.1452], ["O", "1a", 0.8068, 0.3032, 0.2007], ["O", "1a", 0.8151, 0.4725, 0.5549]]}}, "values": {"formation_energy_eV_per_atom": -2.239, "energy_above_hull_meV_per_atom": 20, "cohesive_energy_eV_per_atom": 5.43, "band_gap_eV": 0.0, "states_at_fermi_level_per_eV_per_atom": 0.19, "unenhanced_sommerfeld_coefficient_mJ_per_K2_per_mol_of_atoms": 0.46, "density_g_per_cm3": 5.55, "volume_Å3_per_atom": 12.62, "magnetic_order": "ferromagnetic", "kind_of_order_is_decided_in_this_method": false, "net_moment_μB_per_formula_unit": 8.0, "dimensions_of_bonding": 3, "is_polar": true, "nearest_neighbours_Å": {"Ru–O": 1.94, "Ca–O": 2.28, "Sr–O": 2.36}, "neighbours": {"Sr1": "9 O at 2.36 to 3.02 Å", "Sr2": "10 O at 2.47 to 3.03 Å [2 more O at 3.29 to 3.34 Å]", "Sr3": "11 O at 2.46 to 3.11 Å [1 more O at 3.33 Å]", "Ca1": "9 O (6 at 2.30 to 2.62 and 3 at 3.01 to 3.17 Å)", "Ca2 and Ca3": "8 O (6 at 2.28 to 2.62 and 2 at 3.08 to 3.11 Å) and 1 Ru at 3.05 to 3.07 Å [1 more O at 3.21 Å]", "Ru1, Ru2, Ru3 and Ru4": "6 O at 1.94 to 2.02 Å [RuO₆ octahedron, angles 87 to 94°]", "O1 and O9": "2 Ru at 1.99 to 2.02 Å (163° apart) and 4 Sr (2 at 2.50 to 2.62 and 2 at 2.94 to 3.04 Å)", "O2": "1 Ru at 2.00 Å, 3 Ca (1 at 2.28, 1 at 2.46 and 1 at 3.09 Å) and 2 Sr at 2.55 and 3.02 Å", "O3": "1 Ru at 1.94 Å, 1 Sr at 2.36 Å and 3 Ca (1 at 2.37, 1 at 2.44 and 1 at 3.11 Å)", "O4 and O11": "2 Ru at 1.98 to 2.02 Å (154 to 155° apart), 2 Ca at 2.33 to 2.62 Å and 1 Sr at 2.74 to 2.80 Å", "O5, O6, O7 and O12": "2 Ru at 1.96 to 2.01 Å (156 to 165° apart), 2 Sr at 2.44 to 2.74 Å and 1 Ca at 2.36 to 2.62 Å", "O8": "1 Ru at 2.00 Å, 2 Ca at 2.30 and 2.39 Å and 2 Sr at 2.69 and 2.87 Å", "O10": "1 Ru at 1.99 Å and 4 Ca (3 at 2.30 to 2.47 and 1 at 3.10 Å)", "O13": "2 Ru at 1.98 Å (161° apart) and 3 Sr (1 at 2.52, 1 at 2.56 and 1 at 2.71 Å)", "O14": "2 Ru at 1.98 and 2.00 Å (157° apart), 1 Ca at 2.42 Å and 2 Sr at 2.47 and 2.79 Å"}, "shortest_distances_of_other_pairs_Å": {"Sr–Ru": 3.19, "Sr–Ca": 3.66, "Ca–Ca": 3.71, "Sr–Sr": 3.75, "Ru–Ru": 3.89}, "lowest_mixture_of_other_formulas": [{"formula": "Sr3CaRu2O9", "space_group": "P2_1/c", "share_of_atoms": 0.625, "formation_energy_eV_per_atom": -2.361, "structure_is_from": "the Materials Project"}, {"formula": "CaRuO3", "space_group": "Pnma", "share_of_atoms": 0.312, "formation_energy_eV_per_atom": -2.075, "structure_is_from": "the Materials Project"}, {"formula": "CaO", "space_group": "Fm-3m", "share_of_atoms": 0.042, "formation_energy_eV_per_atom": -3.219, "structure_is_from": "the Materials Project"}, {"formula": "Ru", "share_of_atoms": 0.021}], "energy_above_that_mixture_meV_per_atom": 20}, "notes_on_the_results": {"notes": ["DFT reaches this structure both by itself and after a learned potential has taken the relaxation's first steps. No distortion of lower symmetry was looked for, except any that an order of spins or orbitals brings, so the crystal may be unstable against one.", "Another state ties with parallel spins, which are shown by convention.", "Through its 9 O, Sr1 shares faces with 1 Sr, 4 Ca and 4 Ru, edges with 3 Ca, and corners with 8 Sr, 1 Ca and 1 Ru. Through its 10 O, Sr2 shares faces with 4 Sr, 1 Ca and 4 Ru, edges with 1 Sr and 4 Ru, and corners with 4 Sr and 6 Ca. Through its 11 O, Sr3 shares faces with 3 Sr, 2 Ca and 6 Ru, edges with 1 Sr and 2 Ru, and corners with 8 Sr and 3 Ca. Through its 9 O, Ca1 shares faces with 5 Sr and 4 Ru, edges with 3 Ca, and corners with 3 Sr, 5 Ca and 1 Ru. Through its 8 O, Ca2 shares faces with 1 Sr, 2 Ca and 3 Ru, edges with 2 Sr, 1 Ca and 1 Ru, and corners with 3 Sr, 5 Ca and 1 Ru. Through its 8 O, Ca3 shares faces with 1 Sr, 2 Ca and 3 Ru, edges with 1 Sr, 2 Ca and 1 Ru, and corners with 4 Sr, 4 Ca and 1 Ru. Through their 6 O, Ru1 and Ru3 each share faces with 5 Sr and 2 Ca, an edge with 1 Sr, and corners with 1 Ca and 5 Ru (Ru–O–Ru 156 to 165°). Through its 6 O, Ru2 shares faces with 2 Sr and 3 Ca, edges with 2 Sr and 1 Ca, and corners with 1 Sr and 5 Ru (Ru–O–Ru 154 to 163°). Through its 6 O, Ru4 shares faces with 2 Sr and 3 Ca, edges with 2 Sr and 1 Ca, and corners with 1 Ca and 5 Ru (Ru–O–Ru 154 to 163°).", "The magnetic order is undecided, since the lowest states are too close to rank with confidence."]}, "run_times": {"relaxation_and_ground_state": ["The learned potential PET-MAD, first guess at the structure, which DFT may not use (24 atoms): 23 s on 4 vCPUs (Intel Xeon).", "r²SCAN single point, 46 runs: from 19 s (24 atoms, 32 k-points, spin-polarised) to 8.4 min (48 atoms, 192 k-points, spin-polarised) on 16 vCPUs (AMD EPYC), summing to 72 min.", "r²SCAN relaxation, 6 runs (spin-polarised): from 36 s (24 atoms, 48 k-points, 5 steps) to 8.4 min (48 atoms, 72 k-points, 9 steps) on 16 vCPUs (AMD EPYC), summing to 24 min.", "r²SCAN single point with band energies, 2 runs (24 atoms, 384 k-points, spin-polarised): 4.5 min (bands at 368 k-points) and 5.4 min (bands at 7 k-points) on 16 vCPUs (AMD EPYC).", "Together these used 28 vCPU-hours."]}}